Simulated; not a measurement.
{"material": "amorphous Ge₄₂Sb₁₉Se₃₉", "family": "selector and phase-change alloys", "design": {"base": "Ge", "second": "Se", "second_percent": 39, "third": "Sb", "third_percent": 19, "fourth": null, "fourth_percent": 0}, "nominal_atomic_percent": {"Ge": 42.0, "Sb": 19.0, "Se": 39.0}, "method": "One cell of this glass, which learned potentials quenched from the melt and DFT then relaxed. One cell's values scatter about the glass's. The melts were cooled under a load, which was chosen to bring six trial glasses near their measured densities. So fast a quench leaves more disorder than a real glass has, and the composition may really crystallise or unmix. VASP then calculated the cells in r²SCAN+rVV10 at one k-point, without spin. A cell counts as relaxed if no force is over 0.15 eV/Å. A learned potential proposes how the ions follow a strain or a field, and directions in which it slides are pinned. That can leave one cell's modulus a fifth too high. The moduli are Voigt's averages, an upper bound. Neighbours are counted within 0.4 Å of the sum of their covalent radii but not across four-membered rings, and their means are over the atoms. The mean bond length averages each kind of bond's median. The formation energy is from the elements' crystals and molecules, whose runs had their own cutoff and k-meshes, with no correction. The electrons' responses are plain r²SCAN's. The spectrum is of independent electrons on a finer mesh, with the empty bands raised by HSE06's shift. Tauc's line is fitted where α is 100,000 to 400,000 per cm. The index is at 1550 nm, from that spectrum alone. The index leaves out the defects' absorption, below the Tauc gap or under 0.25 eV in r²SCAN. A nearly gapless cell's index can be a fifth from the others'.", "check_against_measurements": {"summary": "Against measurements on chalcogenide films and glasses, this method's mean error, and its root-mean-square error in a change, were: density 3% low and 4% (32 cases, and 1 with no value); Young's modulus 14% low and 20% (32 cases); index 7% high and 11% (18 cases); dielectric constant κ 4% high and 24% (8 cases, and 2 with no value); Tauc gap 22% low and 29% (27 cases). Over amorphous materials of all sorts, they were 1% high and 2% for 50 bond lengths, and 1% high and 13% for 53 coordination numbers. Between like materials the Tauc gap did no better than predicting no change. There were too few cases to judge dielectric constant κ. No formation energy or thermal conductivity was compared.", "properties": {"density": {"bar": "met", "least_change_taken_as_resolved": "10%"}, "Young's modulus": {"bar": "missed, with an error in a change of 20%, against a bar of 13% and 44% for predicting no change", "least_change_taken_as_resolved": "22%"}, "refractive index": {"bar": "missed, with an error in a change of 11%, against a bar of 3.5% and 22% for predicting no change", "least_change_taken_as_resolved": "13%"}, "mean bond length": {"bar": "missed, with an error in a change of 2.7% among films, against a bar of 2% and 22% for predicting no change", "least_change_taken_as_resolved": "4%"}, "mean coordination number": {"bar": "missed, with an error in a change of 13% (15% among films), against a bar of 10% and 69% for predicting no change", "least_change_taken_as_resolved": "17%"}}, "failed": {"Tauc gap, between like materials": "an error in a change of 29%, against a bar of 9% and 24% for predicting no change"}}, "atoms_in_the_cell": {"Ge": 41, "Sb": 18, "Se": 38}, "density_g_per_cm3": 5.1, "youngs_modulus_gpa": 32.86, "mean_coordination": 3.093, "mean_bond_length_angstrom": 2.543, "formation_energy_ev_per_atom": -0.067, "bulk_modulus_gpa": 23.938, "shear_modulus_gpa": 12.925, "failures": [], "structure_from_the_learned_potential": {"cubic_cell_side_angstrom": 13.878, "positions_angstrom": {"Ge": [[7.161, 1.075, 6.459], [3.237, 2.362, 0.54], [11.049, 5.208, 13.572], [12.769, 5.743, 9.381], [8.79, 6.001, 1.843], [0.926, 1.325, 6.066], [10.942, 3.959, 11.444], [6.295, 7.973, 4.061], [12.006, 0.019, 10.998], [0.366, 9.521, 4.539], [5.049, 5.86, 3.202], [10.004, 1.437, 0.286], [9.714, 13.516, 10.259], [2.83, 5.197, 8.146], [13.272, 2.904, 7.07], [6.528, 10.526, 6.849], [9.023, 12.0, 12.073], [12.911, 7.747, 7.878], [2.374, 8.64, 12.795], [5.482, 10.29, 13.055], [13.784, 6.274, 11.586], [0.616, 9.429, 0.765], [6.561, 3.939, 13.275], [1.83, 2.475, 4.059], [4.173, 3.3, 7.147], [8.413, 9.982, 1.652], [3.605, 5.341, 10.967], [2.708, 7.788, 3.175], [2.905, 1.574, 10.908], [4.079, 6.847, 13.143], [4.73, 7.203, 7.812], [0.606, 4.057, 8.839], [6.733, 6.996, 6.325], [10.92, 10.515, 12.62], [0.749, 2.779, 10.941], [3.068, 1.049, 7.283], [12.523, 2.128, 12.105], [12.712, 12.069, 6.692], [10.692, 5.096, 8.156], [8.915, 2.876, 12.415], [13.37, 4.812, 5.515]], "Sb": [[9.558, 12.518, 7.807], [8.141, 7.982, 10.041], [5.628, 0.796, 4.286], [6.734, 3.31, 7.866], [8.534, 8.742, 7.281], [10.922, 2.423, 8.227], [4.278, 3.387, 4.5], [6.715, 12.881, 8.151], [11.331, 6.616, 5.991], [10.879, 4.417, 2.345], [11.584, 11.902, 2.675], [1.356, 8.477, 6.79], [1.81, 11.667, 3.691], [6.023, 10.715, 4.252], [5.673, 13.814, 12.877], [0.41, 11.195, 9.85], [11.781, 9.933, 8.994], [9.789, 0.936, 6.013]], "Se": [[0.069, 3.95, 3.329], [4.39, 9.593, 7.443], [1.504, 4.543, 12.411], [4.777, 3.085, 10.986], [0.176, 7.822, 2.828], [8.467, 11.441, 3.644], [12.41, 1.4, 0.509], [8.828, 13.124, 0.308], [2.947, 0.257, 12.928], [2.204, 0.948, 2.285], [11.943, 10.256, 4.773], [8.132, 1.376, 10.669], [7.023, 10.963, 11.306], [12.763, 12.032, 12.427], [1.718, 5.8, 5.919], [6.834, 4.644, 2.019], [10.993, 9.778, 1.122], [1.373, 7.947, 10.716], [5.492, 11.998, 0.842], [1.159, 11.255, 7.27], [3.527, 10.471, 11.751], [13.495, 13.646, 9.165], [0.132, 11.973, 1.68], [3.342, 13.73, 9.343], [5.849, 1.855, 0.753], [9.476, 2.228, 2.48], [7.456, 4.762, 5.781], [8.647, 7.957, 3.27], [2.908, 9.887, 1.828], [4.012, 13.302, 5.799], [6.005, 8.129, 0.004], [13.603, 13.494, 4.864], [3.236, 5.993, 1.453], [11.338, 8.633, 11.228], [5.609, 7.198, 10.056], [12.9, 6.764, 13.735], [8.756, 5.508, 9.464], [9.096, 6.66, 13.463]]}}, "structure_relaxed_by_dft": {"cubic_cell_side_angstrom": 13.856, "positions_angstrom": {"Ge": [[7.127, 0.923, 6.281], [3.149, 2.389, 0.536], [11.031, 5.204, 13.541], [12.643, 5.619, 9.431], [8.78, 6.151, 1.818], [0.921, 1.387, 6.098], [10.953, 4.006, 11.349], [6.128, 8.118, 3.897], [11.928, 0.035, 10.96], [0.406, 9.475, 4.531], [5.102, 5.781, 3.328], [9.965, 1.54, 0.23], [9.647, 13.544, 10.205], [2.768, 5.073, 8.192], [13.148, 2.845, 7.125], [6.517, 10.56, 6.761], [8.965, 12.016, 12.037], [12.787, 7.656, 7.895], [2.534, 8.294, 12.874], [5.445, 10.33, 13.133], [13.738, 6.295, 11.563], [0.792, 9.266, 0.719], [6.492, 4.067, 13.344], [1.848, 2.57, 4.092], [4.207, 3.303, 7.078], [8.43, 10.111, 1.671], [3.597, 5.404, 10.786], [2.856, 7.716, 3.286], [2.911, 1.557, 10.93], [4.416, 6.572, 13.177], [4.675, 7.147, 7.564], [0.558, 3.97, 8.836], [6.701, 7.031, 6.153], [10.836, 10.503, 12.612], [0.774, 2.746, 10.946], [3.077, 1.097, 7.305], [12.508, 2.151, 12.03], [12.788, 12.027, 6.949], [10.548, 5.065, 8.142], [8.873, 2.991, 12.359], [13.277, 4.758, 5.564]], "Sb": [[9.479, 12.468, 7.765], [8.03, 8.039, 9.93], [5.48, 0.372, 4.202], [6.815, 3.237, 7.681], [8.5, 8.747, 7.18], [10.757, 2.343, 8.164], [4.419, 3.235, 4.419], [6.64, 12.862, 8.127], [11.23, 6.526, 5.963], [10.839, 4.514, 2.339], [11.752, 11.893, 2.605], [1.298, 8.421, 6.868], [1.946, 11.549, 3.638], [6.17, 11.047, 4.157], [5.774, 0.041, 12.948], [0.363, 11.013, 9.996], [11.675, 9.872, 9.014], [9.797, 0.83, 5.905]], "Se": [[13.853, 3.931, 3.366], [4.339, 9.551, 7.082], [1.512, 4.582, 12.342], [4.72, 3.106, 10.81], [0.333, 7.734, 2.859], [8.675, 11.593, 3.665], [12.382, 1.497, 0.467], [8.771, 13.205, 0.279], [3.007, 0.242, 12.942], [2.099, 1.02, 2.288], [11.973, 10.248, 4.654], [8.031, 1.417, 10.666], [6.875, 11.094, 11.321], [12.644, 12.078, 12.461], [1.622, 5.785, 5.96], [6.925, 4.674, 2.027], [11.0, 9.763, 1.082], [1.394, 7.947, 10.705], [5.456, 12.068, 0.925], [1.225, 11.171, 7.465], [3.41, 10.383, 11.963], [13.494, 13.516, 9.194], [0.297, 12.027, 1.701], [3.262, 13.707, 9.338], [5.758, 1.968, 0.871], [9.478, 2.276, 2.463], [7.544, 4.782, 5.659], [8.609, 8.073, 3.26], [3.05, 9.768, 1.842], [3.877, 13.153, 5.943], [6.106, 8.217, 0.093], [13.657, 13.423, 5.049], [3.341, 5.915, 1.582], [11.33, 8.588, 11.282], [5.506, 7.318, 9.875], [12.927, 6.697, 13.773], [8.604, 5.511, 9.447], [9.11, 6.737, 13.405]]}}, "run_times": ["melt and quench on a learned NEP in LAMMPS, and an anneal on PET-MAD-S 1.6, 6 runs (97 to 103 atoms): 960 to 1,642 s each on 4 vCPUs (AMD EPYC).", "r²SCAN+rVV10 relaxation in VASP, 6 runs (97 to 103 atoms): 566 to 858 s each on 16 vCPUs (AMD EPYC, Intel Xeon).", "r²SCAN response to a field in VASP, 3 runs (97 to 103 atoms): 2,032 to 3,046 s each on 16 vCPUs (AMD EPYC).", "r²SCAN+rVV10 force constants in VASP, 3 runs (97 to 103 atoms): 485 to 536 s each on 16 vCPUs (AMD EPYC).", "r²SCAN+rVV10 elastic constants in VASP, 6 runs (97 to 103 atoms): 565 to 1,354 s each on 16 vCPUs (AMD EPYC, Intel Xeon).", "HSE06 levels in VASP, 4 runs (97 to 103 atoms): 100 to 177 s each on 16 vCPUs (AMD EPYC, Intel Xeon).", "r²SCAN optical spectrum in VASP, 4 runs (97 to 103 atoms): 397 to 749 s each on 16 vCPUs (AMD EPYC).", "r²SCAN response to a field in VASP, with no result: 67 s on 16 vCPUs (Intel Xeon)."]}